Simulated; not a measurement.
{"conductor": "Cu (fcc)", "boundary": "Σ9 (221)[1-10] symmetric tilt boundary", "disorientation_deg": 38.9, "guest": "Ru", "series": ["The resistance that guests add to the Σ9 (221)[1-10] symmetric tilt boundary of Cu (fcc)", "The resistance that Ru adds to conductors' grain boundaries"], "method": "Landauer transmission at zero bias between two semi-infinite perfect crystals, from plane-wave PAW DFT in our DFT code, in r²SCAN, PBEsol and LAK (the meta-GGA of Lebeda, Aschebrock and Kümmel), all on one structure. The junction's potential comes from a slab of 80 atoms, with about 15 Å or more of each crystal, k-points that span 38 Å or more, a Gaussian smearing of 0.1 eV and no search for lower electronic states. Each crystal's potential comes from a bulk run of its own. The plane waves fade out smoothly around 450 eV in r²SCAN, 360 eV in PBEsol and 570 eV in LAK. The conductance per area, G, is averaged over the electrons' energies at 300 K, with the atoms at rest, and is summed over 960 inequivalent k-points in r²SCAN, which the program refined. With G₁ and G₂ the perfect crystals' ballistic conductances, the specific resistance is 1/G − (1/G₁ + 1/G₂)/2, a formula that takes the arriving electrons' directions to be randomised. 1 fΩ m² is 10⁻¹⁵ Ω m². Those sizes and methods are of the cell with 5.21 guests per nm². The clean boundary has the same cutoffs, in its own repeat.", "structure_found_by": "The clean boundary is flat, ordered and at 0 K. 1,177 trials on interatomic potentials, ranked by the learned potential PET-MAD, proposed its forms. r²SCAN relaxed the best in a periodic bicrystal, whose boundaries are about 12 Å apart, and this is the lowest that ended soundly, or the simplest that ties with it. It was then set between two perfect crystals at r²SCAN's lattice, which were held at the offset of that bicrystal's grains, and r²SCAN relaxed the 18 Å between them again, in a slab with about 7 Å or more of each. At 1.3 guests per nm², a learned potential proposed the guest's sites, r²SCAN relaxed 6 of them, and the lowest sound one was taken. Each denser cell starts from that site in a smaller repeat, with no new search, so it needn't be the lowest form at its coverage, and whether it would form wasn't calculated. Every cell was relaxed as a bicrystal with guests at one of its two boundaries, whose grains could part and slide, and then between perfect crystals as the clean one was. The guests are an ordered array, and not a random one. The dilute guest had no moment over 0.1 μB, so no cell has spin.", "tests": "On 15 ordered grain boundaries in 11 conductors, 25 Å of each crystal in the slab changed the resistance by at most 0.5%. Relaxing a region about 10 Å thicker around each of those boundaries changed its resistance by at most 2%. As a second code, SIESTA with TBtrans repeated 200 of our smaller ordered boundaries in PBEsol, on the same structures and by the same formula. Of those, 95 had a guest, and 183 were drawn at random. It gave no result on 2 more. Our DFT code's whole resistance differed from SIESTA's by a median 1.3%, and by at most 20%. In seven null tests, in which the guest was the host's own atom in a shaken supercell, the resistance came within 1.5% of the clean boundary's, and our margin for a real change is twice that. Without the refined run, what the guests add in the main method moved by a median 0.2% of the clean boundary's resistance, and by at most 3%, in 51 cells of 19 cases. A null test at copper's coherent twin was then 3.6% off, so without that run the margin is 7% at a boundary that reflects under a tenth.", "lab_check": "We found no usable measurement of what a known amount of an impurity adds to a boundary's resistance. On elemental metals' clean boundaries this method missed its lab check, as in earlier studies, since real polycrystals resisted up to several times as much.", "the_dilute_site": {"about": "In r²SCAN, PBEsol and RPBE, on r²SCAN's structures, scaled to each method's lattice, at a fixed length and at 0 K. A negative energy favours the boundary over the guest's lowest site in the bulk. In 20 tests, twice the area moved such an energy by about 0.04 eV on average (3 to 6% of the mean size), and by 0.2 eV at most. The lab check above isn't of these energies.", "sort": "in place of Cu", "distance_from_the_boundary's_plane_A": 3.35, "segregation_energy_eV": {"r²SCAN": 0.02, "PBEsol": 0.01, "RPBE": 0.03}}, "by_coverage": [{"guests_per_nm2": 1.3, "guests'_spacing_along_their_rows_and_between_those_A": [9.1, 8.4], "doubts": ["Some of these results are doubtful; see the notes after them."], "results": {"r²SCAN": {"specific_resistance_fOhm_m2": 0.422, "conductance_per_fOhm_m2": 0.7691, "perfect_crystal's_ballistic_conductance_per_fOhm_m2": 1.14, "percent_of_channels_reflected": 32.5, "program's_estimate_of_the_k_sum's_error_in_the_conductance_percent": 0.6}, "PBEsol": {"specific_resistance_fOhm_m2": 0.422, "conductance_per_fOhm_m2": 0.7695, "perfect_crystal's_ballistic_conductance_per_fOhm_m2": 1.14, "percent_of_channels_reflected": 32.5, "program's_estimate_of_the_k_sum's_error_in_the_conductance_percent": 0.6}, "LAK": {"specific_resistance_fOhm_m2": 0.425, "conductance_per_fOhm_m2": 0.7668, "perfect_crystal's_ballistic_conductance_per_fOhm_m2": 1.14, "percent_of_channels_reflected": 32.6, "program's_estimate_of_the_k_sum's_error_in_the_conductance_percent": 0.6}}, "clean_boundary's_specific_resistance_fOhm_m2": {"r²SCAN": 0.25, "PBEsol": 0.247, "LAK": 0.255}, "added_resistance_fOhm_m2": {"r²SCAN": 0.173, "PBEsol": 0.176, "LAK": 0.17}, "added_as_percent_of_the_clean": {"r²SCAN": 69, "PBEsol": 71, "LAK": 67}, "agreement": "All 3 methods with a value have it raise the resistance, by 67% to 71%.", "in_r²SCAN": {"guest's_neighbours_within_1.25_times_its_shortest_bonds_A": {"Cu": [2.55, 2.55, 2.55, 2.56, 2.56, 2.56, 2.56, 2.58, 2.58, 2.58, 2.58, 2.58]}, "widening_over_the_clean_boundary_A": 0.03, "grains'_slide_from_the_start_A": 0.01, "largest_change_in_a_distance_under_3.5_A_from_the_start_A": 0.01, "guest's_Bader_charge_e": -0.23}, "notes_on_the_results": {"doubts": ["In r²SCAN and PBEsol and LAK this cell or the clean one lacks the second, refined self-consistent run, so their difference is less sure."]}}, {"guests_per_nm2": 2.61, "guests'_spacing_along_their_rows_and_between_those_A": [5.1, 7.6], "doubts": ["Some of these results are doubtful; see the notes after them."], "results": {"r²SCAN": {"specific_resistance_fOhm_m2": 0.608, "conductance_per_fOhm_m2": 0.6733, "perfect_crystal's_ballistic_conductance_per_fOhm_m2": 1.14, "percent_of_channels_reflected": 40.9, "program's_estimate_of_the_k_sum's_error_in_the_conductance_percent": 0.7}, "PBEsol": {"specific_resistance_fOhm_m2": 0.61, "conductance_per_fOhm_m2": 0.6722, "perfect_crystal's_ballistic_conductance_per_fOhm_m2": 1.14, "percent_of_channels_reflected": 41.0, "program's_estimate_of_the_k_sum's_error_in_the_conductance_percent": 0.6}, "LAK": {"specific_resistance_fOhm_m2": 0.605, "conductance_per_fOhm_m2": 0.6741, "perfect_crystal's_ballistic_conductance_per_fOhm_m2": 1.14, "percent_of_channels_reflected": 40.8, "program's_estimate_of_the_k_sum's_error_in_the_conductance_percent": 0.7}}, "clean_boundary's_specific_resistance_fOhm_m2": {"r²SCAN": 0.25, "PBEsol": 0.247, "LAK": 0.255}, "added_resistance_fOhm_m2": {"r²SCAN": 0.358, "PBEsol": 0.364, "LAK": 0.35}, "added_as_percent_of_the_clean": {"r²SCAN": 143, "PBEsol": 148, "LAK": 138}, "agreement": "All 3 methods with a value have it raise the resistance, by 138% to 148%.", "in_r²SCAN": {"guest's_neighbours_within_1.25_times_its_shortest_bonds_A": {"Cu": [2.53, 2.53, 2.54, 2.55, 2.55, 2.56, 2.56, 2.58, 2.58, 2.58, 2.59, 2.59]}, "widening_over_the_clean_boundary_A": 0.05, "grains'_slide_from_the_start_A": 0.05, "largest_change_in_a_distance_under_3.5_A_from_the_start_A": 0.09, "guest's_Bader_charge_e": -0.23}, "notes_on_the_results": {"doubts": ["In r²SCAN and PBEsol and LAK this cell or the clean one lacks the second, refined self-consistent run, so their difference is less sure."]}}, {"guests_per_nm2": 5.21, "guests'_spacing_along_their_rows_and_between_those_A": [2.5, 7.6], "doubts": ["Some of these results are doubtful; see the notes after them."], "results": {"r²SCAN": {"specific_resistance_fOhm_m2": 0.615, "conductance_per_fOhm_m2": 0.6707, "perfect_crystal's_ballistic_conductance_per_fOhm_m2": 1.14, "percent_of_channels_reflected": 41.3, "program's_estimate_of_the_k_sum's_error_in_the_conductance_percent": 0.5}, "PBEsol": {"specific_resistance_fOhm_m2": 0.61, "conductance_per_fOhm_m2": 0.673, "perfect_crystal's_ballistic_conductance_per_fOhm_m2": 1.14, "percent_of_channels_reflected": 41.1, "program's_estimate_of_the_k_sum's_error_in_the_conductance_percent": 0.5}, "LAK": {"specific_resistance_fOhm_m2": 0.625, "conductance_per_fOhm_m2": 0.6658, "perfect_crystal's_ballistic_conductance_per_fOhm_m2": 1.14, "percent_of_channels_reflected": 41.6, "program's_estimate_of_the_k_sum's_error_in_the_conductance_percent": 0.6}}, "clean_boundary's_specific_resistance_fOhm_m2": {"r²SCAN": 0.25, "PBEsol": 0.247, "LAK": 0.255}, "added_resistance_fOhm_m2": {"r²SCAN": 0.365, "PBEsol": 0.364, "LAK": 0.37}, "added_as_percent_of_the_clean": {"r²SCAN": 146, "PBEsol": 148, "LAK": 145}, "agreement": "All 3 methods with a value have it raise the resistance, by 145% to 148%.", "in_r²SCAN": {"guest's_neighbours_within_1.25_times_its_shortest_bonds_A": {"Ru": [2.53, 2.53], "Cu": [2.58, 2.58, 2.6, 2.6, 2.6, 2.62, 2.62, 2.62, 2.62, 2.66]}, "widening_over_the_clean_boundary_A": 0.12, "grains'_slide_from_the_start_A": 0.12, "largest_change_in_a_distance_under_3.5_A_from_the_start_A": 0.15, "guest's_Bader_charge_e": -0.16}, "notes_on_the_results": {"doubts": ["In r²SCAN and PBEsol and LAK this cell or the clean one lacks the second, refined self-consistent run, so their difference is less sure."]}}], "the_boundary": {"about": "In r²SCAN, for the clean boundary in the periodic bicrystal. A bond joins atoms within 3.05 Å. An atom is disturbed if its neighbours lie, as a root mean square, over a tenth of the shortest bond from their places in either grain.", "lattice_constants_A": [3.576, 3.576, 3.576], "energy_J_m2": 0.876, "excess_volume_A3_per_A2": 0.25, "repeat's_area_A2": 19.2, "the_boundary's_plane_is": "a glide plane", "disturbed_atoms_per_nm2": 41.7, "net_bonds_missing_per_nm2": 31.3, "shortest_distances_A": {"bicrystal": {"Cu–Cu": 2.36}, "bulk": {"Cu–Cu": 2.53}}}, "structure_at_5.21_guests_per_nm2": {"guest's_place_among_the_atoms_between_counted_from_0": 9, "repeat_in_the_plane_A": [[2.5284, 0.0, 0.0], [0.0, 7.5851, 0.0]], "lower_crystal": {"fills_the_heights_below_A": 3.097, "vectors_A": [[-2.5284, 0.0, 0.0], [0.0, -7.5851, 0.0], [1.2642, 2.107, 0.5959]], "atoms_A": [["Cu", 0.006, 6.748, 6.375]]}, "atoms_between_A": [["Cu", 1.27, 3.8, 3.392], ["Cu", 0.006, 5.911, 3.995], ["Cu", 1.27, 0.432, 4.591], ["Cu", 0.006, 2.534, 5.181], ["Cu", 1.27, 4.644, 5.769], ["Cu", 0.005, 6.751, 6.374], ["Cu", 1.269, 1.281, 6.987], ["Cu", 0.005, 3.392, 7.551], ["Cu", 1.269, 5.473, 8.16], ["Ru", 0.005, 0.01, 8.893], ["Cu", 1.269, 2.227, 9.386], ["Cu", 0.005, 4.344, 9.952], ["Cu", 1.269, 6.33, 10.808], ["Cu", 0.005, 1.034, 11.285], ["Cu", 1.269, 3.119, 11.679], ["Cu", 0.004, 6.867, 12.863], ["Cu", 1.267, 4.81, 13.325], ["Cu", 0.004, 2.61, 13.777], ["Cu", 1.268, 0.585, 14.516], ["Cu", 0.003, 6.036, 15.152], ["Cu", 1.267, 3.892, 15.639], ["Cu", 0.003, 1.823, 16.269], ["Cu", 1.267, 7.305, 16.906], ["Cu", 0.003, 5.168, 17.47], ["Cu", 1.267, 3.076, 18.057], ["Cu", 0.003, 0.981, 18.672], ["Cu", 1.267, 6.446, 19.262], ["Cu", 0.002, 4.341, 19.855], ["Cu", 1.266, 2.24, 20.453], ["Cu", 0.002, 0.132, 21.048]], "upper_crystal": {"fills_the_heights_above_A": 21.345, "vectors_A": [[2.5284, 0.0, 0.0], [0.0, 7.5851, 0.0], [-1.2642, -2.107, 0.5959]], "atoms_A": [["Cu", 0.002, 0.975, 18.663]]}}, "notes_on_the_results": {"doubts": ["In r²SCAN the guest hardly binds to this boundary, if at all, so it wouldn't gather there. Its site lies 3.4 Å from the plane, inside a grain."]}, "run_times": ["r²SCAN relaxation between two leads, in our DFT code (54 atoms): 12 s on one H200.", "r²SCAN relaxation of a bicrystal and its third vector, in our DFT code, 2 runs (80 to 160 atoms): 43 to 98 s each on 32 vCPUs (AMD EPYC).", "r²SCAN relaxation of a bicrystal and its third vector, in our DFT code, 2 runs (80 to 160 atoms): 10 s each on one H200.", "r²SCAN relaxation between two leads, in our DFT code, 2 runs (108 to 216 atoms): 17 to 25 s each on one H100.", "r²SCAN transmission in our DFT code, 3 runs (80 to 320 atoms): 59 to 389 s each on one H100.", "PBEsol transmission in our DFT code, 3 runs (80 to 320 atoms): 56 to 231 s each on one H100.", "LAK transmission in our DFT code, 3 runs (80 to 320 atoms): 73 to 350 s each on one H100.", "r²SCAN transmission in our DFT code (80 atoms): 237 s on 32 vCPUs (AMD EPYC).", "PBEsol transmission in our DFT code (80 atoms): 201 s on 32 vCPUs (AMD EPYC).", "LAK transmission in our DFT code (80 atoms): 809 s on 32 vCPUs (Intel Xeon).", "r²SCAN relaxation of a bicrystal and its third vector, in our DFT code, 2 runs (40 atoms): 14 to 72 s each on 16 vCPUs (AMD EPYC, Intel Xeon).", "r²SCAN relaxation between two leads, in our DFT code (54 atoms): 137 s on 32 vCPUs (Intel Xeon)."]}